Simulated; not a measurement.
{"formula": "Al2BiAs", "space_group": "I-42d", "property": "phonon spectrum", "method": {"name": "harmonic phonons by finite displacements in r²SCAN+rVV10", "program": "The DFT code for the forces and phonopy 4.13 for the interpolation, with our own scripts for the force constants and sums", "known_error": "In our tests of r²SCAN on insulators without moments, the highest optical frequency at Γ, without any longitudinal shift, was typically 1.3% from the measured one (91 crystals) and the entropy at 298 K 1.2% (62), with nine in ten within about 6 and 4%, but one soft polar mode was 30% too low."}, "notes": ["The force constants are from frozen waves at 4 distinct wavevectors, on a superlattice that is at least 12 Å across.", "The LO–TO splitting is from Born charges and ε∞ found by perturbation theory with r²SCAN.", "The sums over the modes are given whether or not the crystal survives to each temperature, and leave out anharmonicity and thermal expansion.", "An instability between the calculated wavevectors could be missed, as could a weak one to a uniform strain.", "The Debye temperature is that of a Debye spectrum with the same mean frequency, and can lie far from the usual one, which rests on the sound waves.", "The dispersion's lines are in the reciprocal axes of the conventional cell, and run from Γ up to the wave that doubles the primitive cell. A point with * is interpolated, which is least sure for the lowest branches, and can make a real mode imaginary. At ζ = 0 the longitudinal modes have their shift for that direction.", "Wavevectors q are in the reciprocal axes of the conventional cell.", "The vibrations are calculated without spin–orbit coupling, which can shift them with such heavy atoms.", "The remaining notes are on the crystal's structure and ground state.", "Without spin–orbit coupling, the gap in r²SCAN+rVV10 of a compound of Pb, Bi or Po can be far wider than the real one, as it is in PbTe and Bi₂Te₃.", "With spin–orbit coupling a gap in r²SCAN+rVV10 is usually too narrow, so it needn't be nearer the real one than the gap without."], "structure": {"cell": {"a": 6.004, "c": 11.914}, "sites": [["Al", "8d", 0.2852, 0.25, 0.125], ["Bi", "4a", 0, 0, 0], ["As", "4b", 0, 0, 0.5]], "relaxed_in": "r²SCAN+rVV10", "starting_structure": "a calculated one from the Alexandria database"}, "values": {"has_imaginary_modes": false, "highest_frequency_cm-1": 366, "optical_frequencies_at_gamma_cm-1": [60, 60, 80, 95, 100, 100, 153, 153, 180, 271, 271, 291, 304, 306, 308, 308, 308, 336, 336, 342, 360], "frequencies_at_zone_boundary_cm-1": {"q = (1/2, 1/2, 0)": [46, 46, 48, 48, 61, 61, 95, 95, 136, 136, 171, 171, 285, 285, 295, 295, 305, 305, 323, 323, 337, 337, 350, 350], "q = (0, 0, 1)": [50, 50, 57, 57, 59, 59, 84, 84, 126, 126, 167, 167, 270, 270, 290, 290, 304, 304, 327, 327, 345, 345, 366, 366], "q = (1/2, 0, 1/2)": [50, 58, 62, 70, 72, 76, 99, 104, 116, 140, 153, 164, 278, 279, 284, 285, 309, 310, 314, 316, 332, 336, 342, 347]}, "dispersion_cm-1": {"(ζ, 0, 0)": {"ζ = 0": [0, 0, 0, 60, 60, 80, 95, 100, 101, 153, 153, 180, 271, 272, 291, 304, 306, 307, 308, 311, 336, 342, 356, 360], "ζ = 1/4*": [33, 38, 50, 64, 66, 77, 89, 101, 106, 151, 153, 173, 271, 272, 287, 302, 305, 309, 311, 314, 332, 338, 348, 355], "ζ = 1/2*": [51, 56, 59, 68, 75, 78, 95, 105, 117, 146, 149, 161, 278, 279, 281, 289, 307, 314, 314, 321, 328, 330, 342, 351], "ζ = 3/4*": [52, 56, 59, 62, 65, 70, 90, 93, 128, 132, 158, 162, 271, 273, 287, 290, 305, 312, 326, 329, 333, 334, 355, 358], "ζ = 1": [50, 50, 57, 57, 59, 59, 84, 84, 126, 126, 167, 167, 270, 270, 290, 290, 304, 304, 327, 327, 345, 345, 366, 366]}, "(ζ, ζ, 0)": {"ζ = 0": [0, 0, 0, 60, 60, 80, 95, 100, 101, 153, 153, 180, 271, 272, 291, 304, 306, 307, 308, 311, 336, 342, 356, 360], "ζ = 1/8*": [20, 26, 41, 60, 66, 78, 90, 101, 104, 152, 154, 177, 270, 273, 289, 302, 304, 309, 311, 314, 335, 339, 353, 355], "ζ = 1/4*": [37, 49, 56, 63, 66, 74, 86, 102, 108, 148, 159, 172, 272, 278, 287, 303, 305, 308, 312, 323, 331, 336, 346, 350], "ζ = 3/8*": [48, 49, 55, 57, 60, 65, 88, 100, 122, 144, 167, 171, 279, 284, 289, 301, 305, 306, 317, 329, 332, 335, 348, 348], "ζ = 1/2": [46, 46, 48, 48, 61, 61, 95, 95, 136, 136, 171, 171, 285, 285, 295, 295, 305, 305, 323, 323, 337, 337, 350, 350]}, "(0, 0, ζ)": {"ζ = 0": [0, 0, 0, 60, 60, 80, 96, 100, 100, 153, 153, 180, 271, 271, 296, 304, 306, 307, 307, 308, 336, 336, 360, 360], "ζ = 1/4*": [17, 17, 28, 60, 60, 78, 93, 97, 97, 156, 156, 176, 271, 271, 288, 300, 307, 307, 317, 319, 335, 335, 360, 360], "ζ = 1/2*": [32, 32, 51, 60, 60, 72, 90, 91, 91, 161, 161, 164, 270, 270, 285, 296, 306, 306, 332, 332, 332, 333, 361, 362], "ζ = 3/4*": [45, 45, 58, 58, 58, 64, 86, 86, 104, 147, 166, 166, 270, 270, 286, 294, 304, 304, 328, 328, 342, 343, 364, 365], "ζ = 1": [50, 50, 57, 57, 59, 59, 84, 84, 126, 126, 167, 167, 270, 270, 290, 290, 304, 304, 327, 327, 345, 345, 366, 366]}}, "density_of_states": {"bin_width_cm-1": 20, "percent_of_modes": [0, 1, 13, 11, 7, 3, 2, 7, 5, 0, 0, 0, 0, 6, 10, 13, 13, 8, 0]}, "mean_frequency_cm-1": 204, "mean_frequency_by_element_cm-1": {"Al": 281, "Bi": 86, "As": 167}, "debye_temperature_of_the_mean_frequency_K": 391, "widest_gap_cm-1": 90, "branch_groups": [{"branches": 12, "range_cm-1": [0, 180], "kinetic_energy_percent": {"Bi": 46, "As": 39, "Al": 15}}, {"branches": 12, "range_cm-1": [270, 366], "kinetic_energy_percent": {"Al": 85, "As": 11}}], "zero_point_energy_meV_per_atom": 37.9, "vibrational_free_energy_meV_per_atom": {"50 K": 37, "100 K": 33, "200 K": 14, "298 K": -15, "600 K": -144, "1000 K": -374}, "vibrational_entropy_J_per_K_mol_atoms": {"50 K": 4.8, "100 K": 11.9, "200 K": 23.7, "298 K": 32.3, "600 K": 48.8, "1000 K": 61.3}, "isochoric_heat_capacity_J_per_K_mol_atoms": {"50 K": 7.4, "100 K": 13.5, "200 K": 20.2, "298 K": 22.6, "600 K": 24.3, "1000 K": 24.7}, "isochoric_specific_heat_at_298_K_J_per_g_K": 0.267, "mean_on_site_force_constant_N_per_m": {"Al": 136, "Bi": 140, "As": 160}, "rms_displacement_along_one_axis_at_298_K_Å": {"Al": 0.104, "Bi": 0.1, "As": 0.094}, "rms_displacement_along_one_axis_at_0_K_Å": {"Al": 0.054, "Bi": 0.035, "As": 0.043}, "rms_displacement_by_axis_at_298_K_Å": {"Al": {"c": 0.104, "perpendicular to c": 0.104}, "Bi": {"c": 0.102, "perpendicular to c": 0.098}, "As": {"c": 0.092, "perpendicular to c": 0.095}}}, "ground_state": {"method": "r²SCAN+rVV10", "program": "dft", "energy_above_hull_meV_per_atom": 44, "magnetic_order": "none"}, "notes_on_the_results": {"notes": ["The optical frequencies at Γ are without the shift of the longitudinal modes, which takes none above the highest.", "The zone's boundary is listed only where a wave doubles the cell. The softest mode there has 81% of its kinetic energy on Bi and 12% on Al. Bi moves furthest."]}, "run_times": {"this_property": ["r²SCAN+rVV10 single point (8 atoms, 128 k-points): 18 s on 4 vCPUs (AMD EPYC).", "r²SCAN+rVV10 single point, 30 runs: from 10 s (8 atoms, 128 k-points) to 19 s (16 atoms, 64 k-points) on 16 vCPUs, summing to 7.0 min.", "r²SCAN DFPT permittivity and Born charges with their ground state (8 atoms, 5×5×5 k-mesh, 9×9×9 k-mesh for the density and further k-points of its own for the field's response): 74 s on 16 vCPUs (AMD EPYC).", "phonopy, phonon spectrum and thermal properties from given force constants (8 atoms): 2 s on 4 vCPUs (Intel Xeon).", "phonopy, phonon density of states from given force constants (8 atoms): 2 s on 4 vCPUs (Intel Xeon).", "phonopy, phonon dispersion from given force constants (8 atoms): 1 s on 4 vCPUs (Intel Xeon).", "Together these used 2.2 vCPU-hours."]}}